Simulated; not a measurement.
{"material": "amorphous SiO₂/largely crystalline HfO₂ with an oxide layer of 75% La and 25% Tc", "family": "dipole layers between amorphous silica and largely crystalline hafnia", "design": {"dopant": "La", "codopant": "Tc", "share": 25}, "added_cations_1e14_per_cm2": {"La": 5.44, "Tc": 1.81}, "method": "Learned potentials made this structure. NEP89 quenched the two films, and PET-MAD relaxed them, and then, with every mass set to 25 u, melted the middle of the stack at 5000 K, held it at 3200 K for 4.5 ps, cooled it to 1400 K in 9 ps and then to 100 K, and relaxed it. r²SCAN at 500 eV (PAW, Γ point, dipole correction) then relaxed it for up to 12 steps, towards 0.12 eV/Å. Atoms tagged 0 stayed where the potentials put them, and those tagged 2 moved as one body. The undoped stacks' and crystalline oxides' values were calculated beforehand in the DFT code, with the same PAW files. A threshold shift is the vacuum step of a blank, which is the same stack with a layer of HfO₂, less this stack's. In trials with Tc alone, no chain of bonds joined the silica to the hafnia in 8 of 11 cells. The shift of such a cell is that of two separate faces with the oxide between them, and not of a bonded gate stack.", "check_against_measurements": "This method missed its check: for six elements, differences between mean shifts were 0.32 V off, where 0.25 was allowed and predicting no change gives 0.44. That supports a large change's direction, and not its size. The other quantities are unchecked. No measured shift was compared for Tc.", "limits": "There is no silicon channel, gate metal or fixed charge, and the layer was put at the interface by hand. The potentials have no explicit long-range electrostatics. PET-MAD's energies favour large dipoles more than r²SCAN's do, so it probably exaggerates differences between layers. The slab's free faces can set its gap. The melt's height is fixed by an assumed volume for each oxide, which the added thickness mostly repeats.", "note": "This is one small glass. Its step scatters from glass to glass by 0.6 to 1.2 V, depending on the layer, so only the mean of many is a prediction. A state's shares are as the DFT code divides it among the atoms, and another division would give other shares.", "zero_of_the_shifts": "The blank only adds HfO₂ to HfO₂, which should shift nothing, yet its vacuum step lies 0.26 ± 0.05 V from that of the stack with no layer, for an unknown cause. So the zero of these shifts is unsure by about that much, and those from the blank were mostly more negative than the measured ones.", "threshold_shift_of_all_cells_V": {"mean": -0.511, "standard_error": 0.071, "cells": 113, "mean_from_the_stack_with_no_layer": -0.247}, "r2SCAN": {"vacuum_step_hafnia_less_silica_eV": -1.349, "slab_gap_eV": 0.819, "highest_filled_state_shares": {"Si": 0.0, "O": 0.94, "Hf": 0.04, "Tc": 0.01, "La": 0.01}, "lowest_empty_state_shares": {"Si": 0.0, "O": 0.46, "Hf": 0.03, "Tc": 0.51, "La": 0.01}, "threshold_shift_V": -0.252, "largest_force_left_eV_per_angstrom": 0.091, "dopants": {"La": {"effective_coordination_number": 5.7, "oxygen_bond_angstrom": 2.453, "share_of_its_oxygens_on_Si": 0.46, "share_of_its_oxygens_on_Hf": 0.42}, "Tc": {"effective_coordination_number": 5.26, "oxygen_bond_angstrom": 1.827, "share_of_its_oxygens_on_Si": 0.09, "share_of_its_oxygens_on_Hf": 0.64}}, "Si_O_Si_bridges": 41, "oxygens_on_one_Si": 14, "O_O_bonds": 0}, "structure_from_the_learned_potentials": {"cell_angstrom": [10.5, 10.5, 30.0], "elements": "Si Si Si Si O Si O O O O O O O O Si O Si O O O O Si Si O Si O Si Si O Si O Si O O Si O O Si Si O Si O O O Si O Si O O O O O O O O Si O O O Si O O O O O O Si O O O Si O O O O Hf Hf Hf O O Hf O Hf O Hf O O Hf O O Hf Hf O O Hf Hf O O Hf Hf O O O O Hf O O Hf O Hf O O Hf O O O O O O O Hf O O O O Hf Hf O O O O O Hf Hf O O O O O O O O Hf Hf O O Tc O La La O O La La O O O O O O O O O La O La O Tc", "tags": "101101010100101010011001100100000010100100011100110111110010110101011110122222222111122111122121111111221112212121212212111211212211122212122222111111111111111111111111", "positions_angstrom": [[3.862, 8.825, 15.947], [0.029, 0.477, 6.161], [9.521, 1.829, 17.574], [1.887, 0.568, 9.801], [0.359, 4.674, 5.521], [7.246, 2.793, 11.032], [9.82, 3.483, 7.544], [7.989, 1.335, 11.476], [0.684, 6.24, 7.731], [6.667, 9.613, 11.607], [0.181, 1.954, 5.509], [3.672, 9.9, 7.813], [10.124, 7.42, 10.083], [10.15, 7.222, 5.532], [4.753, 3.817, 9.461], [7.643, 7.976, 5.61], [10.348, 6.099, 9.132], [6.54, 6.491, 7.408], [8.519, 3.264, 5.241], [3.332, 10.269, 10.177], [1.22, 8.328, 11.934], [5.299, 6.483, 8.42], [2.772, 0.63, 7.211], [2.289, 0.33, 19.186], [8.048, 10.21, 11.138], [7.267, 3.893, 7.463], [9.726, 9.904, 8.682], [2.051, 4.673, 10.892], [4.418, 3.445, 7.912], [9.18, 8.419, 6.037], [9.658, 9.838, 5.361], [4.358, 3.107, 6.342], [4.987, 6.878, 5.33], [2.139, 1.494, 8.439], [1.985, 2.147, 12.498], [1.559, 10.446, 6.369], [3.84, 8.276, 12.065], [0.732, 6.16, 6.101], [6.57, 6.749, 5.82], [5.096, 8.031, 9.038], [3.713, 6.039, 5.992], [9.44, 8.628, 7.656], [3.912, 6.239, 7.596], [7.119, 1.704, 14.76], [3.746, 8.952, 9.146], [2.55, 6.052, 11.537], [8.556, 4.02, 8.418], [9.779, 0.637, 7.605], [4.063, 9.975, 14.771], [10.006, 3.248, 18.225], [2.232, 6.563, 5.6], [7.096, 3.491, 12.457], [5.454, 5.305, 9.512], [9.352, 9.464, 11.824], [8.262, 3.301, 9.84], [10.157, 8.043, 11.618], [7.074, 5.351, 5.17], [8.817, 5.601, 8.741], [5.744, 2.767, 10.26], [9.993, 3.36, 5.932], [0.734, 4.992, 9.979], [1.532, 1.379, 11.119], [3.708, 4.437, 5.644], [0.663, 10.022, 9.468], [3.584, 1.677, 6.253], [1.735, 3.706, 12.142], [7.146, 3.866, 5.838], [3.283, 3.926, 10.132], [2.627, 7.907, 9.693], [8.406, 10.073, 9.562], [2.582, 7.649, 11.342], [5.812, 2.971, 5.608], [4.241, 5.384, 21.223], [0.646, 6.58, 24.777], [7.65, 6.58, 24.77], [4.149, 10.461, 23.3], [5.898, 2.626, 24.4], [7.649, 10.463, 23.301], [5.899, 4.096, 23.008], [9.401, 6.625, 22.815], [9.398, 2.625, 24.407], [7.898, 2.039, 17.495], [6.431, 7.232, 17.307], [0.575, 2.758, 20.637], [0.653, 9.407, 19.349], [5.9, 6.624, 22.814], [9.4, 4.096, 23.016], [3.966, 9.498, 19.435], [2.457, 8.056, 15.761], [5.047, 7.745, 15.971], [0.849, 7.213, 16.529], [7.649, 5.211, 23.297], [7.645, 3.773, 24.828], [1.026, 5.34, 21.153], [0.649, 5.213, 23.303], [5.88, 6.792, 20.665], [4.165, 2.854, 21.106], [4.546, 2.382, 15.847], [0.828, 4.484, 19.263], [2.381, 6.91, 20.729], [2.68, 3.091, 19.139], [0.62, 0.23, 21.167], [2.396, 1.377, 22.818], [2.398, 9.349, 23.016], [9.426, 1.582, 20.719], [5.857, 0.272, 19.155], [3.957, 9.845, 17.249], [0.647, 10.463, 23.303], [5.901, 1.373, 22.817], [7.349, 9.273, 19.423], [2.395, 6.627, 22.819], [4.112, 0.295, 21.098], [4.149, 5.212, 23.299], [10.016, 6.538, 15.122], [4.15, 6.578, 24.773], [5.458, 2.993, 19.054], [9.398, 9.348, 23.011], [4.15, 3.771, 24.826], [2.808, 5.457, 19.267], [5.9, 9.345, 23.01], [5.984, 1.65, 20.659], [4.122, 8.008, 20.989], [7.649, 0.27, 21.06], [0.648, 1.331, 24.778], [7.526, 5.535, 21.198], [9.098, 7.01, 20.683], [2.399, 2.625, 24.403], [5.386, 5.427, 19.073], [7.647, 9.022, 24.828], [0.646, 9.023, 24.828], [0.602, 7.88, 20.807], [6.779, 5.378, 16.626], [2.323, 1.64, 20.694], [2.398, 7.876, 24.404], [4.149, 9.02, 24.827], [0.649, 3.773, 24.83], [9.776, 0.746, 18.835], [7.649, 1.33, 24.777], [2.393, 8.256, 19.108], [4.148, 1.329, 24.772], [2.399, 4.098, 23.014], [9.398, 1.376, 22.821], [5.899, 7.874, 24.4], [9.398, 7.874, 24.401], [9.234, 8.844, 19.693], [5.489, 8.158, 18.96], [9.06, 5.603, 13.906], [3.45, 1.748, 13.047], [6.182, 3.821, 14.781], [4.701, 10.25, 12.479], [7.317, 9.08, 17.3], [7.409, 5.999, 13.751], [6.193, 0.685, 16.641], [9.206, 2.114, 13.994], [1.026, 1.74, 13.727], [7.568, 6.92, 19.0], [9.616, 5.516, 19.473], [9.539, 6.99, 12.648], [9.746, 4.46, 12.817], [7.755, 2.715, 20.494], [8.714, 4.218, 15.04], [0.22, 8.71, 17.515], [10.227, 1.496, 16.169], [7.704, 4.359, 18.684], [1.027, 5.624, 17.556], [2.691, 1.318, 15.531], [7.286, 8.163, 21.129], [4.144, 4.174, 19.723]]}, "structure_after_r2SCAN": {"cell_angstrom": [10.5, 10.5, 30.0], "elements": "Si Si Si Si O Si O O O O O O O O Si O Si O O O O Si Si O Si O Si Si O Si O Si O O Si O O Si Si O Si O O O Si O Si O O O O O O O O Si O O O Si O O O O O O Si O O O Si O O O O Hf Hf Hf O O Hf O Hf O Hf O O Hf O O Hf Hf O O Hf Hf O O Hf Hf O O O O Hf O O Hf O Hf O O Hf O O O O O O O Hf O O O O Hf Hf O O O O O Hf Hf O O O O O O O O Hf Hf O O Tc O La La O O La La O O O O O O O O O La O La O Tc", "tags": "101101010100101010011001100100000010100100011100110111110010110101011110122222222111122111122121111111221112212121212212111211212211122212122222111111111111111111111111", "positions_angstrom": [[3.401, 8.691, 15.574], [0.029, 0.477, 6.161], [9.057, 1.54, 17.223], [1.859, 0.602, 9.8], [0.359, 4.674, 5.521], [7.16, 2.713, 10.911], [9.82, 3.483, 7.544], [7.903, 1.268, 11.384], [0.684, 6.24, 7.731], [6.505, 9.595, 11.431], [0.181, 1.954, 5.509], [3.672, 9.9, 7.813], [10.058, 7.474, 10.018], [10.15, 7.222, 5.532], [4.713, 3.831, 9.443], [7.643, 7.976, 5.61], [10.332, 6.136, 9.114], [6.54, 6.491, 7.408], [8.519, 3.264, 5.241], [3.308, 10.323, 10.172], [1.071, 8.231, 11.983], [5.299, 6.483, 8.42], [2.772, 0.63, 7.211], [1.759, 0.018, 18.815], [7.933, 10.129, 11.051], [7.267, 3.893, 7.463], [9.726, 9.904, 8.682], [2.052, 4.767, 10.896], [4.418, 3.445, 7.912], [9.18, 8.419, 6.037], [9.658, 9.838, 5.361], [4.358, 3.107, 6.342], [4.987, 6.878, 5.33], [2.139, 1.494, 8.439], [1.829, 2.264, 12.453], [1.559, 10.446, 6.369], [3.709, 8.439, 12.119], [0.732, 6.16, 6.101], [6.57, 6.749, 5.82], [5.051, 8.018, 9.055], [3.713, 6.039, 5.992], [9.44, 8.628, 7.656], [3.912, 6.239, 7.596], [6.535, 1.364, 14.28], [3.722, 8.974, 9.168], [2.626, 6.117, 11.543], [8.556, 4.02, 8.418], [9.779, 0.637, 7.605], [3.62, 9.97, 14.565], [9.536, 2.953, 17.888], [2.232, 6.563, 5.6], [6.913, 3.37, 12.337], [5.456, 5.295, 9.508], [9.184, 9.37, 11.816], [8.237, 3.272, 9.818], [10.022, 7.964, 11.59], [7.074, 5.351, 5.17], [8.817, 5.601, 8.741], [5.681, 2.699, 10.144], [9.993, 3.36, 5.932], [0.731, 5.089, 10.003], [1.476, 1.483, 11.062], [3.708, 4.437, 5.644], [0.634, 10.049, 9.504], [3.584, 1.677, 6.253], [1.655, 3.836, 12.146], [7.146, 3.866, 5.838], [3.261, 3.967, 10.145], [2.566, 7.98, 9.733], [8.369, 10.049, 9.504], [2.512, 7.723, 11.385], [5.812, 2.971, 5.608], [3.71, 5.114, 20.835], [0.145, 6.284, 24.39], [7.148, 6.283, 24.383], [3.648, 10.164, 22.912], [5.397, 2.329, 24.013], [7.147, 10.166, 22.914], [5.397, 3.8, 22.62], [8.899, 6.328, 22.427], [8.896, 2.329, 24.019], [7.462, 1.808, 17.002], [5.979, 7.036, 16.878], [0.081, 2.469, 20.26], [0.161, 9.084, 18.99], [5.398, 6.327, 22.427], [8.898, 3.8, 22.629], [3.479, 9.204, 19.046], [2.039, 7.864, 15.366], [4.654, 7.686, 15.546], [0.5, 6.976, 16.232], [7.148, 4.914, 22.91], [7.143, 3.477, 24.44], [0.579, 5.024, 20.737], [0.148, 4.916, 22.915], [5.39, 6.503, 20.278], [3.654, 2.644, 20.784], [4.171, 2.233, 15.765], [0.338, 4.205, 18.869], [1.917, 6.607, 20.344], [2.208, 2.762, 18.745], [0.112, -0.053, 20.781], [1.894, 1.08, 22.43], [1.896, 9.052, 22.629], [8.92, 1.327, 20.351], [5.39, -0.016, 18.788], [3.447, 9.596, 16.958], [0.145, 10.167, 22.916], [5.399, 1.077, 22.43], [6.884, 8.998, 19.039], [1.893, 6.331, 22.432], [3.615, 0.063, 20.687], [3.647, 4.915, 22.911], [9.579, 6.299, 14.969], [3.649, 6.281, 24.386], [4.913, 2.661, 18.687], [8.896, 9.051, 22.624], [3.648, 3.474, 24.438], [2.409, 5.136, 18.842], [5.398, 9.049, 22.623], [5.52, 1.32, 20.299], [3.639, 7.738, 20.598], [7.159, -0.011, 20.692], [0.146, 1.034, 24.39], [7.044, 5.242, 20.797], [8.604, 6.71, 20.311], [1.897, 2.328, 24.016], [4.876, 5.069, 18.744], [7.146, 8.725, 24.44], [0.144, 8.726, 24.441], [0.133, 7.565, 20.446], [6.212, 5.145, 16.252], [1.772, 1.304, 20.328], [1.896, 7.579, 24.017], [3.648, 8.724, 24.44], [0.147, 3.477, 24.443], [9.22, 0.45, 18.483], [7.147, 1.034, 24.389], [1.907, 7.928, 18.707], [3.646, 1.032, 24.385], [1.897, 3.801, 22.627], [8.896, 1.08, 22.433], [5.397, 7.577, 24.013], [8.896, 7.578, 24.013], [8.752, 8.52, 19.333], [5.005, 7.863, 18.547], [8.703, 5.407, 13.665], [3.289, 1.898, 13.033], [5.675, 3.594, 14.435], [4.646, 10.428, 12.437], [6.915, 8.841, 16.96], [7.081, 5.878, 13.445], [5.711, 0.426, 16.25], [8.823, 1.96, 13.799], [0.771, 1.835, 13.6], [7.051, 6.605, 18.595], [9.161, 5.272, 19.045], [9.342, 6.82, 12.484], [9.466, 4.258, 12.63], [7.249, 2.425, 20.061], [8.249, 4.023, 14.807], [-0.267, 8.446, 17.151], [9.888, 1.206, 15.892], [7.248, 4.115, 18.249], [0.661, 5.309, 17.181], [2.215, 1.264, 15.448], [6.788, 7.866, 20.732], [3.648, 3.818, 19.374]]}, "run_times": ["melt and quench of 2 cells with the learned potential PET-MAD, 64 runs (168 atoms): 2,134 to 11,784 s each on 4 vCPUs (AMD EPYC, Intel Xeon).", "r²SCAN relaxation, 128 runs (168 atoms): 155 to 1,141 s each on 16 vCPUs (AMD EPYC, Intel Xeon).", "HSE06 single point, 4 runs (168 atoms): 984 to 2,833 s each on 16 vCPUs (AMD EPYC, Intel Xeon)."]}